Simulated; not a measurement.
{"formula": "AgZr2TeO8", "space_group": "C2/m", "property": "magnetic ordering temperature, exchange couplings and magnons", "method": {"name": "r²SCAN linear response, with a classical Monte Carlo", "program": "The DFT code and UppASD 6.0.2", "known_error": "Our tests had too few crystals with such spins to give its error."}, "notes": ["These values belong to the calculated collinear order, which may well not be the real one, and another order would have others.", "The spins are turned slightly, with all the electrons free to relax, and the energy is mapped on E = −Σ J e·e over pairs of unit vectors, so a positive J favours parallel spins.", "The response is on a k-mesh of 96 points, with 252 empty bands and a smearing of 0.05 eV.", "The model leaves out anisotropy, which can hold a collinear order against a small gain.", "The Curie–Weiss temperature is much rougher than an ordering temperature, and can have the wrong sign where couplings compete.", "A coupling's neighbours are the number of such pairs that an atom of its first site has, on average.", "With the same couplings, quantum spins S would have mean-field and Curie–Weiss temperatures (S + 1)/S times as large as these classical ones.", "The values leave out spin–orbit coupling.", "The remaining notes are on the crystal's structure and ground state.", "r²SCAN can choose the wrong magnetic order, or give one to a crystal that really has none."], "caution": "Some of these results are doubtful; see the notes after them.", "values": {"neel_temperature_K": null, "mean_field_temperature_K": null, "curie_weiss_temperature_K": -142, "model_keeps_the_order": false, "magnon_bandwidth_meV": null, "mean_spins_with_what_they_induce_μB": {"Ag": 0.82}, "chief_couplings": [{"pair": "Ag–Ag", "distance_Å": 4.75, "neighbours": 4, "spins": "half opposed", "J_meV": 0.03}, {"pair": "Ag–Ag", "distance_Å": 6.66, "neighbours": 2, "spins": "opposed", "J_meV": -0.29}, {"pair": "Ag–Ag", "distance_Å": 6.68, "neighbours": 2, "spins": "opposed", "J_meV": -18.2}]}, "structure": {"cell": {"a": 6.75, "b": 6.682, "c": 6.663, "beta": 91.51}, "sites": [["Ag", "2a", 0, 0, 0], ["Zr", "4i", 0.4961, 0, 0.2448], ["Te", "2c", 0, 0, 0.5], ["O", "4g", 0, 0.3131, 0], ["O", "4h", 0, 0.2904, 0.5], ["O", "4i", 0.1881, 0, 0.2861], ["O", "4i", 0.2029, 0, 0.7029]], "relaxed_in": "r²SCAN", "starting_structure": "a calculated one from the Alexandria database"}, "ground_state": {"method": "r²SCAN", "program": "dft", "energy_above_hull_meV_per_atom": 38, "magnetic_order": "antiferromagnetic"}, "notes_on_the_results": {"notes": ["In this calculation it is an insulator. Divalent silver is like divalent copper, for which KCuF₃ came out over four times too warm, and it has hardly been tested here.", "All of one atom's couplings add up to: Ag +36.8 meV. In such a sum each counts as positive where it favours this order. The model fades them out between 7 and 14 Å, and each sum is of the faded ones, though the chief couplings are given whole. In the model, parallel spins lie 37 meV per spin above this order, with the structure held.", "Cooled in UppASD, the model ends in a spiral or canted state, 0.31 meV per spin below this order. That gain is 1.7% of the cooled state's energy. In that state the Ag–Ag pairs at 6.75 Å that are opposed in this order have a mean cosine of +1.00, and the Ag–Ag pairs at 9.36 Å that are parallel in this order have a mean cosine of −1.00.", "In a classical Monte Carlo (UppASD) the cooled state orders at 32 K, against 145 K in mean field. Since that state isn't the collinear order that was calculated, neither of its temperatures is given as a value. In one direction the order has next to no stiffness, so the Monte Carlo's figure depends much on the shape of the sample that was simulated, and isn't given as a value.", "The remaining notes are on the crystal's structure and ground state.", "Without a U, the gap in r²SCAN of a compound with moments on an open d shell can be several times too narrow."]}, "run_times": {"this_property": ["r²SCAN single point (24 atoms, 54 k-points, spin-polarised, light settings): 9 s on 16 vCPUs (AMD EPYC).", "r²SCAN single point with exchange couplings (24 atoms, 96 k-points, spin-polarised): 7.5 min on 16 vCPUs (AMD EPYC).", "UppASD, classical Heisenberg Monte Carlo temperature scan with the model's ground state (2 spins and 68 couplings per cell, supercells of some thousands of spins): 18 s on 16 vCPUs (Intel Xeon).", "Together these used 2.1 vCPU-hours."]}}